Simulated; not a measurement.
{"formula": "GePH", "space_group": "Cmc2_1", "property": "band gap", "method": {"name": "HSE06, without phonons or spin–orbit coupling, but for the values that name the coupling", "program": "dft", "known_error": "In our tests on 150 semiconductors to which it gave 1 to 4 eV, HSE06 missed the measured gap by 0.3 eV on average, and was up to about 1 eV too narrow in ionic ones."}, "notes": ["HSE06's band edges were sought on its k-mesh, at points where the ground state's bands lie at or near their edges, and where its own levels pointed to a narrower gap. So a place that symmetry doesn't fix is usually taken from those bands, and is only rough.", "Coordinates of k are in the reciprocal axes of the conventional cell."], "structure": {"cell": {"a": 3.669, "b": 11.372, "c": 4.955}, "sites": [["Ge", "4a", 0, 0.1241, 0], ["P", "4a", 0, 0.3154, 0.2179], ["H", "4a", 0, 0.4046, 0.0173]], "relaxed_in": "r²SCAN+rVV10", "starting_structure": "a calculated one from the Alexandria database"}, "values": {"band_gap_eV": 1.94, "gap_type": "indirect", "valence_top_at": "near k = (0.24, 0.03, 0)", "conduction_bottom_at": "Γ", "least_direct_gap_eV": 2.09, "least_direct_gap_at": "Γ", "band_gap_with_spin_orbit_eV": 1.93}, "ground_state": {"method": "r²SCAN+rVV10", "program": "dft", "energy_above_hull_meV_per_atom": 72, "band_gap_eV": 1.56, "magnetic_order": "none"}, "notes_on_the_results": {"notes": ["The gap with spin–orbit coupling is HSE06's, less the 0.01 eV that the coupling takes from the gap in r²SCAN on this structure."]}, "run_times": {"this_property": ["HSE06 single point with band energies (6 atoms, 96 k-points, bands at 6 k-points): 17 s on 16 vCPUs (Intel Xeon).", "r²SCAN single point, 2 runs (6 atoms): 7 s (96 k-points) and 10 s (420 k-points) on 4 vCPUs (Intel Xeon).", "r²SCAN single point with band energies, 4 runs (6 atoms, 96 k-points): from 7 s (bands at 18 k-points) to 12 s (bands at 116 k-points) on 4 vCPUs (Intel Xeon), summing to 33 s.", "r²SCAN+SOC single point with band energies (6 atoms, 96 k-points, with a search for the band edges over many further k-points): 8 s on 16 vCPUs (AMD EPYC).", "Together these used 10 vCPU-minutes.", "Of these, the runs added for a study of the band edges with spin–orbit coupling (methods run: r²SCAN, r²SCAN+SOC) used 5.5 vCPU-minutes.", "A calculation may also rest on runs that weren't added for it."]}}